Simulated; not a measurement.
{"material": "amorphous Zn₅₂Ga₄₈ oxide", "nominal_atomic_percent": {"Ga": 21.43, "O": 55.36, "Zn": 23.21}, "how_its_cells_were_made": "The learned potential PET-MAD-S 1.6 cooled 6 melts of about 103 atoms (starting temperature 2900 to 3300 K) at 63 to 72 K/ps, with its pressure corrected to DFT's, to 45% of their starting temperature, and then to 300 K in a few ps. VASP, in r²SCAN+rVV10 without spin, then relaxed each glass's atoms and volume at 0 K. Springs kept the hot anions from pairing. So fast a quench leaves more disorder than a real glass has, and the composition may really crystallise or unmix.", "cell": "Number 3 of 6. One cell's values scatter about the glass's.", "atoms_in_the_cell": {"Ga": 22, "O": 57, "Zn": 24}, "structure": {"method": "A learned potential's quench, last relaxed in r²SCAN+rVV10 by our DFT code.", "cubic_cell_side_angstrom": 10.877, "positions_angstrom": {"Ga": [[7.45, 4.37, 5.26], [10.33, 7.6, 1.03], [5.28, 1.37, 4.52], [3.42, 9.95, 5.19], [10.14, 6.05, 4.96], [10.82, 8.54, 4.05], [1.92, 4.76, 3.75], [6.81, 4.28, 1.45], [5.24, 1.66, 7.76], [0.22, 2.08, 8.54], [2.75, 0.62, 9.82], [7.98, 10.65, 3.91], [2.51, 2.09, 4.8], [0.56, 5.13, 8.01], [6.42, 1.09, 1.59], [4.38, 6.59, 0.59], [6.05, 4.79, 8.28], [1.28, 2.42, 1.22], [6.37, 7.9, 9.08], [5.32, 9.16, 3.19], [1.64, 7.86, 6.73], [7.52, 10.05, 7.13]], "O": [[0.95, 0.61, 9.38], [6.34, 8.61, 7.4], [5.8, 4.53, 4.55], [9.39, 7.46, 3.77], [5.16, 10.68, 1.74], [1.85, 6.43, 7.85], [5.27, 8.01, 1.6], [6.83, 1.29, 3.5], [0.65, 7.31, 5.28], [8.15, 4.23, 2.77], [3.35, 9.39, 3.37], [3.32, 8.44, 6.22], [2.69, 7.17, 0.98], [9.36, 2.45, 8.95], [6.67, 9.21, 10.36], [6.93, 0.92, 7.47], [8.61, 2.91, 5.25], [0.85, 9.29, 7.49], [2.64, 3.88, 5.24], [3.39, 5.19, 10.31], [2.98, 10.12, 0.14], [7.36, 4.08, 7.2], [10.83, 5.84, 0.73], [4.14, 0.59, 8.7], [8.57, 7.12, 0.83], [2.58, 0.57, 5.81], [0.84, 2.34, 4.07], [8.16, 9.7, 5.45], [0.09, 5.01, 3.66], [9.97, 5.92, 8.79], [3.8, 1.8, 3.42], [1.41, 0.66, 1.84], [9.28, 0.71, 3.09], [5.01, 3.32, 8.68], [5.73, 7.63, 4.41], [2.21, 3.94, 2.01], [8.8, 9.95, 8.46], [5.74, 2.75, 1.37], [2.78, 2.22, 0.04], [10.59, 9.05, 10.79], [1.35, 3.58, 8.66], [10.59, 4.81, 6.39], [4.9, 2.31, 6.04], [4.68, 7.5, 9.79], [7.83, 1.01, 0.46], [7.81, 4.22, 10.82], [7.23, 9.32, 2.9], [3.09, 6.17, 3.73], [7.11, 6.2, 8.94], [5.26, 5.31, 1.66], [8.3, 6.04, 5.59], [0.51, 10.1, 4.64], [0.62, 8.42, 2.31], [10.44, 2.93, 1.09], [10.71, 1.62, 6.79], [4.8, 5.77, 7.21], [5.21, 10.41, 4.82]], "Zn": [[3.29, 0.2, 2.16], [10.62, 3.08, 5.48], [0.26, 0.63, 3.4], [8.84, 5.76, 10.32], [3.52, 6.36, 8.71], [8.89, 2.59, 10.79], [9.97, 4.63, 2.01], [2.48, 7.73, 2.78], [7.68, 7.83, 4.57], [1.79, 5.52, 0.55], [4.0, 3.31, 1.73], [4.75, 9.38, 0.13], [4.4, 4.29, 5.89], [0.71, 10.86, 6.41], [1.18, 9.8, 0.83], [8.63, 5.65, 7.5], [3.21, 3.48, 9.46], [8.61, 2.46, 3.32], [8.39, 2.28, 7.27], [5.03, 6.01, 3.53], [5.08, 7.56, 6.27], [7.21, 8.31, 1.23], [8.01, 10.62, 10.0], [10.67, 9.62, 8.99]]}}, "density": {"method": "The volume that VASP's r²SCAN+rVV10 gave after the learned potential's quench.", "known_error": "It was 4% from the measured density (root mean square) in 45 oxide glasses and dense films.", "g_per_cm3": 5.18}, "thermal_conductivity": {"method": "Calculated by the harmonic theory of Allen and Feldman, in r²SCAN+rVV10 without spin, by our plane-wave PAW DFT code. That relaxed the cell's atoms again at its volume, to 0.003 eV/Å, and found its force constants by perturbation theory, at 500 eV and Γ. They were interpolated to 4×4×4 wavevectors, with the long-ranged forces of the Born charges. A mode's diffusivity sums its couplings to the others by the heat flux, and we gave that sum's delta function a Gaussian's standard deviation of 0.95 meV, which is four spacings of the lower half of the modes. The modes have Bose–Einstein statistics, and the structure is frozen at every temperature. Anharmonicity, the long free paths of sound waves, any electrons' heat and a film's interfaces are left out.", "known_error": "It usually reads low, and it failed its check on films. For about 55 bulk oxide glasses at room temperature, it gave a median 0.8 of the measured value, and 0.65 to 1.1 for eight in ten. About a quarter of those were measured as diffusivities, which we multiplied by our own heat capacities. For 19 oxide and nitride films the median was 0.8 too, but that range was 0.5 to 1.6, and it predicted the changes between one laboratory's films no better than assuming none. In–Zn and In–Ga–Zn oxides read 0.45 to 0.75, and no oxide of Hf or Zr could be checked. Other temperatures are nearly unchecked, and the cold values can be much lower still, as Si₃N₄'s was at 100 K.", "at_300_k_w_per_m_k": 0.77, "along_x_y_and_z_at_300_k_w_per_m_k": [0.832, 0.786, 0.693], "by_temperature_w_per_m_k": {"100 K": 0.467, "150 K": 0.594, "200 K": 0.676, "250 K": 0.732, "300 K": 0.77, "400 K": 0.818, "500 K": 0.844, "600 K": 0.86}}, "dielectric_response": {"method": "Perturbation theory in r²SCAN+rVV10 by our DFT code, on a shifted 2×2×2 mesh, with the ions' part from the harmonic modes at Γ. One soft mode can dominate that part in a cell.", "known_error": "These weren't themselves checked against measurements. In 356 oxide cells both constants were a median 2% above those of a method in VASP, whose static constant erred by about 25% against measured oxides. That one was 1.6 to 1.8 times too high for five of nine films with much La or Zr, and only 0.4 to 0.6 of the four highest measured constants, those of Nb₂O₅, SrTa₂O₆, LaLuO₃ and a bismuth borate.", "electronic_dielectric_constant": 3.69, "static_dielectric_constant": 12.8, "mean_born_charges_e": {"Ga": 2.8, "O": -1.96, "Zn": 2.1}}, "run_times": ["r²SCAN+rVV10 relaxation, perturbation theory with a field and Allen–Feldman sums in our DFT code (103 atoms): 685 s on 16 vCPUs (AMD EPYC)."]}